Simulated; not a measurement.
{"film": "amorphous Ga–Zn oxide (Ga:Zn = 1:1)", "defect": "one added H", "method": "Plane-wave PAW DFT in VASP 6.6.1, with the potentials In_d, Ga_d_GW, Zn, O and H, at 450 eV, in a periodic amorphous cell of about 72 metal atoms, made self-consistent at the one k-point (¼, ¼, ¼). Each run begins with a rough one in PBEsol, which in a charged cell gives a BRMIX warning, as it starts from neutral atoms. Every run is a single point at a structure that r²SCAN relaxed in our DFT code, in a cell that a learned potential had quenched. A defect's structure is a minimum from a search about one site. It needn't be the lowest there, nor its charge the stable one. The cell has one defect for about 100 O, and a uniform background cancels any charge. Its O are matched to the perfect film's by the least movement, which also names any vacant site, and a distance from the defect is from the nearest of that site and its H. r²SCAN and LAK are meta-GGAs, and HSE06 is a screened hybrid. A shift is a core electron's binding energy, as XPS sees it, less its element's mean in the perfect cell. An initial-state shift has no hole, and is that of the depth of r²SCAN's 1s level, for the metals too. A shift with the hole comes from the cost in total energy of taking an electron from one atom's O 1s, In 3d, Ga 2p or Zn 2p shell and out of the cell, while the valence electrons relax, without spin, and the atoms and the other core electrons are held. That cost less the 1s level's depth is set against its mean over eight O, or two atoms of that metal, drawn at random from the perfect cell, and the difference is added to the initial-state shift. A defect's cell is aligned with the perfect one on the levels of the half of the atoms that lie furthest from the defect. The atoms described are any hydroxyl's O, the nearest metal to any H on metal and, where electrons are trapped, the nearby metal or pair of metals whose spheres gain most s electrons in r²SCAN. Beside an H, those must also match the metals that hold the electrons in our DFT code. If that leaves no O or no metal, the most changed one is added, which is that within 4 Å whose 1s level the defect moves most, up or down. In, Ga and Zn count as bonded to O within 2.65, 2.35 and 2.5 Å, and to H within 2.45, 2.2 and 2.25, and H to O within 1.3.", "film's_making": "The film is modelled by 8 cubic, periodic and stoichiometric cells of 162 atoms, with no surface and no hydrogen of their own. A learned potential cooled each from a melt, at 10 K/ps from 1,900 to 700 K, at no pressure. r²SCAN relaxed the cells to zero pressure, though a cube keeps a shear stress of about 1 GPa, and aged them: it put a vacancy (neutral, and +2) or a proton at each O, or a hydride beside each metal atom, relaxed, undid that and relaxed again, and kept any form that was over 0.04 eV lower with no O–O or metal–metal bond. A wider search can still find lower ones. A sputtered or ALD film isn't made so, and its structure may differ.", "known_errors": "An initial-state shift can have the wrong sign beside a defect: in our first 450 or so defects, r²SCAN's hole added 0.4 to 1.0 eV at a hydroxyl, and took 0.3 to 1.0 eV from a metal with trapped electrons, 0.2 ± 0.1 from a hydride's metal and 0.1 ± 0.2 from an O beside a vacancy. Beside a charged defect that was alone, with no free carriers, the shifts would be roughly 0.2 eV higher for each positive charge and lower for each negative one, which can be 100% of them, and that isn't added. The few drawn atoms leave the zero of the shifts with a hole unsure by about 0.04 eV, or 8% of a shift of 0.5 eV. In five defects' cells, a cutoff of 600 eV or four k-points moved r²SCAN's shifts by at most 0.01 eV, or 2% of their mean size. Between gases, such shifts were within about 5% of those of PySCF with all electrons, though each metal had only two or three gases. No larger cell was tried, and no second code has repeated a film.", "lab_check": "Against hydroxyls' measured O 1s shifts in eight crystalline hydroxides and oxyhydroxides, r²SCAN's were 14% (0.16 eV) off on average, mostly too small, which passes our bar of 25%. LAK's and HSE06's were 12% off. In amorphous InGaZnO₄, ZnGa₂O₄ and ZnAl₂O₄, seven separations of O 1s from a metal's line, less the same in that metal's own oxide, were 92% (0.23 eV) off in r²SCAN, which misses that bar, though the sources themselves scatter by 0.1 to 0.3 eV. The shifts of metal–metal bonds in GaSe and InSe had the right sign and were 33% too small, but are too few for a test. No shift at a vacancy or a hydride was checked.", "series": "XPS shifts: added H atoms in amorphous Ga–Zn oxide (Ga:Zn = 1:1)", "cell": {"name": "cell 8, site 138", "atoms_with_no_defect": "Ga36 Zn36 O90", "side_Å": 12.65, "film's_density_g/cm³": 5.17}, "charge": "−1", "hydrogen_is": "H on metal", "atoms_within_4_Å_of_the_defect_or_described_below,_by_their_numbers_in_this_cell,_xyz_in_Å": "H 162: 0.00 0.00 0.00; Zn 68: -0.78 -0.21 1.37; Zn 54: 0.40 1.75 0.24; O 158: 1.61 1.35 -1.23; O 133: -1.56 1.71 1.34; O 120: -1.16 -1.82 -1.63; Ga 0: -2.01 -0.23 -2.02; O 126: 0.51 -0.28 2.94; O 103: -1.92 -1.73 1.63; O 138: -1.14 1.29 -2.61; O 105: 1.71 2.13 1.60; Zn 63: -1.66 -2.74 0.05; O 82: 1.64 -2.58 0.97; Zn 69: 3.05 0.21 -1.17; Ga 24: 0.71 1.62 -2.77; O 87: -3.31 0.00 -0.71; Zn 45: 0.53 -2.20 -2.56; O 150: -0.44 3.39 -0.50; O 118: 2.67 -1.65 -1.85; Zn 52: 2.03 -1.55 2.62; Ga 21: -2.02 3.24 0.36; Zn 58: 1.81 1.23 3.26", "about_this_form": ["This form came from a search for H on metal, which usually isn't the lowest at this charge: in r²SCAN a hydroxyl beside a metal–metal bond is often lower."], "atoms": [{"line": "O 1s of atom 133", "is": "the most changed O within 4 Å", "neighbours_(and_how_many_O_each_metal_has)": "Zn at 1.88 Å (4 O), Ga at 1.88 Å (4 O), Zn at 2.07 Å (3 O), Zn at 2.25 Å (4 O)", "from_the_defect_Å": 2.67, "in_the_perfect_film": "Zn at 1.93 Å (4 O), Ga at 1.95 Å (4 O), Zn at 2.07 Å (4 O), Zn at 2.16 Å (4 O)", "moved_from_there_Å": 0.34, "initial-state_shift_in_r²SCAN_eV": -0.37, "of_which_the_change_from_the_perfect_film_eV": -0.69, "shift_with_the_hole_eV": {"r²SCAN": -0.42, "LAK": -0.42, "HSE06": -0.46}}, {"line": "Zn 2p of atom 68", "is": "the nearest metal to an H on metal", "neighbours": "O at 1.92, 2.03 and 2.07 Å; H at 1.60 Å; nearest metal Zn at 2.56 Å", "from_the_defect_Å": 1.6, "in_the_perfect_film": "O at 1.94, 2.00, 2.16 and 2.17 Å; nearest metal Zn at 2.94 Å", "moved_from_there_Å": 0.46, "initial-state_shift_in_r²SCAN_eV": 0.37, "of_which_the_change_from_the_perfect_film_eV": -0.02, "shift_with_the_hole_eV": {"r²SCAN": 0.02, "LAK": 0.01, "HSE06": -0.01}}], "other_atoms_within_4_Å": {"columns": "the atom (and its neighbours), its distance from the defect in Å, its initial-state shift in r²SCAN, and the change in that from the perfect film, in eV", "rows": ["Zn 54 (4 O and 1 H, was 4 O) 1.82 -0.50 -0.12", "O 158 (GaZn2) 2.43 -0.75 -0.29", "O 120 (GaZn3, was GaZn2) 2.70 0.12 0.40", "Ga 0 (4 O) 2.86 0.40 0.34", "O 126 (GaZn3) 2.99 0.03 -0.12", "O 103 (GaZn2) 3.06 -0.20 0.11", "O 138 (Ga2Zn) 3.13 0.56 0.17", "O 105 (GaZn2) 3.16 -0.49 -0.19", "Zn 63 (4 O) 3.20 -0.07 0.03", "O 82 (Ga2Zn) 3.21 0.04 0.02", "Zn 69 (4 O) 3.27 0.13 -0.09", "Ga 24 (4 O) 3.28 -0.10 -0.03", "O 87 (Ga2Zn) 3.38 0.44 0.15", "Zn 45 (4 O) 3.42 0.44 0.26", "O 150 (GaZn2) 3.45 -0.74 -0.10", "O 118 (Ga2Zn2) 3.64 0.58 0.14", "Zn 52 (4 O) 3.65 -0.12 0.08", "Ga 21 (4 O) 3.84 -0.27 -0.33", "Zn 58 (4 O) 3.92 -0.06 -0.10"]}, "initial-state_shifts_in_r²SCAN_of_the_cell's_90_O": {"mean_change_from_the_perfect_film_of_the_11_within_4_Å_eV": -0.04, "greatest_eV": {"here": 1.14, "at_the_same_sites_in_the_perfect_film": 1.09}, "number_over_+0.8_eV": {"here": 2, "at_the_same_sites_in_the_perfect_film": 2}}, "rough_addition_to_the_shifts_beside_the_defect_if_it_were_alone,_with_no_background_or_free_carriers,_as_a_point_charge_in_the_film's_calculated_static_permittivity_eV": -0.24, "mean_seconds_for_one_hole_on_16_vCPUs,_with_the_last_two_starting_from_r²SCAN's_orbitals": {"the start in PBEsol": 298, "r²SCAN": 344, "LAK": 382, "HSE06": 2668}, "run_times": ["r²SCAN ground state, with core levels and field gradients, in VASP, 2 runs (162 to 163 atoms): 394 to 551 s each on 16 vCPUs (AMD EPYC, Intel Xeon).", "single points with a core hole in r²SCAN, then LAK, then HSE06, in VASP, 2 runs (163 atoms): 2,644 to 4,745 s each on 16 vCPUs (AMD EPYC).", "LAK ground state, with core levels and field gradients, in VASP (163 atoms): 741 s on 16 vCPUs (AMD EPYC).", "HSE06 ground state, with core levels and field gradients, in VASP (163 atoms): 3,308 s on 16 vCPUs (AMD EPYC)."]}